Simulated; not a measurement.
{"formula": "Mg2Ag3Sn", "space_group": "P2/m", "property": "Mössbauer parameters", "of": {"nucleus": "119Sn"}, "method": {"name": "r²SCAN", "program": "dft", "known_error": "In our tests its isomer shifts missed 27 measured ones by 0.12 mm/s on average, and its splittings were typically a quarter off, and too large for tin(II)."}, "notes": ["The parameters are for atoms at rest. Velocities are for the γ ray of 23.87 keV. The splitting has the sign of eQVzz, for the excited level's tabulated quadrupole moment Q of −132 mb (Stone, IAEA, INDC(NDS)-0833, 2021).", "The isomer shift is against CaSnO₃ or SnO₂, from the density at the nucleus by a straight line that is fitted to the measured shifts of 27 sites. How well it ranks similar crystals hasn't been tested.", "Spin–orbit coupling is left out, which can move the gradients at and beside Sn. In our tests it moved some heavy elements' by next to nothing, and Bi's in Bi₂Se₃ by over half.", "Where the asymmetry is near 1, the signs and Vzz's axis say little."], "values": {"sites": {"Sn": {"isomer_shift_mm_per_s": 2.22, "quadrupole_splitting_mm_per_s": -0.54, "Vzz_1e21_V_per_m2": 5.79, "asymmetry": 0.93, "Vzz_axis": "at 42° to its shortest bond (to Ag)"}}}, "structure": {"cell": {"a": 4.858, "b": 6.469, "c": 7.65, "beta": 108.05}, "sites": [["Mg", "1a", 0, 0, 0], ["Mg", "1b", 0, 0.5, 0], ["Mg", "2m", 0.3716, 0, 0.6673], ["Ag", "2j", 0.5, 0.2317, 0], ["Ag", "4o", 0.1208, 0.2329, 0.3312], ["Sn", "2n", 0.3792, 0.5, 0.6808]], "relaxed_in": "r²SCAN", "starting_structure": "a calculated one from the Alexandria database"}, "ground_state": {"method": "r²SCAN", "program": "dft", "energy_above_hull_meV_per_atom": 53, "magnetic_order": "none"}, "notes_on_the_results": {"notes": ["At Sn, a coarser mesh of k-points changes the quadrupole splitting by 0.03 mm/s.", "By Löwdin's projections, Sn's valence shell holds 1.73 s and 3.49 p electrons, of which the p orbital along the axis of Vzz holds 1.06 electrons, and the two across it 1.21 each on average. These counts move charge from anions to cations, so they compare only between sites with like neighbours, and to about 0.03 electron. In our tests an imbalance of under 0.2 electron followed the gradient poorly. In a few test crystals an s electron was worth about +3.6 mm/s of shift, and a p electron −0.4."]}, "run_times": {"this_property": ["r²SCAN single point with electric field gradients, 2 runs (12 atoms): 14 s (400 k-points) and 26 s (770 k-points) on 16 vCPUs (AMD EPYC).", "r²SCAN single point (12 atoms, 400 k-points): 27 s on 16 vCPUs (AMD EPYC).", "Together these used 18 vCPU-minutes."]}}